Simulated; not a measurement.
{"formula": "Ti4Fe2In5", "space_group": "P2/m", "property": "electric field gradients and quadrupole couplings", "method": {"name": "r²SCAN", "program": "dft", "known_error": "In our tests on 74 crystals, none a known magnet or with a U, 83 quadrupole couplings lay typically 10% from the measured ones, but small ones can be far off, and in four salts with nearly degenerate d orbitals Fe's Mössbauer splittings were mostly 1.6 to 3 times too large."}, "notes": ["The gradients are for atoms at rest. Vzz is the tensor's principal value of largest size. A coupling is the size of eQVzz/h, for the isotope's tabulated quadrupole moment Q (Stone, IAEA, INDC(NDS)-0833, 2021). A site's number counts its element's sites in the structure's order.", "Spin–orbit coupling is left out, which can move the gradients at and beside In. In our tests it moved some heavy elements' by next to nothing, and Bi's in Bi₂Se₃ by over half.", "The gradients are those of the magnetic state, whose order, uneven filling of the orbitals or slight distortion can give a site a gradient or an asymmetry that the structure's symmetry forbids. Where it makes a site's atoms differ, the largest is given. An NQR line leaves out the hyperfine field of that order, which would split it.", "The remaining notes are on the crystal's structure and ground state.", "r²SCAN puts the magnetic metals Cr, Fe and Co too low in energy beside many of their compounds, so one that has been made can seem unstable, most of all where that element is among its competing phases.", "r²SCAN can give a metal moments that are too large, or that the real one lacks, and can choose the wrong order."], "caution": "Some of these results are doubtful; see the notes after them.", "structure": {"cell": {"a": 7.327, "b": 3.111, "c": 8.862, "beta": 95.62}, "sites": [["Ti", "2m", 0.3101, 0, 0.1636], ["Ti", "2m", 0.307, 0, 0.5639], ["Fe", "2n", 0.4225, 0.5, 0.3686], ["In", "1b", 0, 0.5, 0], ["In", "2n", 0.0388, 0.5, 0.3376], ["In", "2n", 0.3508, 0.5, 0.8617]], "relaxed_in": "r²SCAN", "starting_structure": "a calculated one from the Open Quantum Materials Database"}, "values": {"sites": {"Ti1": {"Vzz_1e21_V_per_m2": 3.42, "asymmetry": 0.67, "isotope": "49Ti", "quadrupole_coupling_size_MHz": 20.4, "highest_NQR_line_MHz": 4.17}, "Ti2": {"Vzz_1e21_V_per_m2": 2.76, "asymmetry": 0.98, "isotope": "49Ti", "quadrupole_coupling_size_MHz": 16.5, "highest_NQR_line_MHz": 3.17}, "Fe": {"Vzz_1e21_V_per_m2": -3.4, "asymmetry": 0.23}, "In1": {"Vzz_1e21_V_per_m2": -13.8, "asymmetry": 0.8, "Vzz_axis": "at 60° to its shortest bond (to In)", "isotope": "115In", "quadrupole_coupling_size_MHz": 257, "highest_NQR_line_MHz": 40.5}, "In2": {"Vzz_1e21_V_per_m2": -11.0, "asymmetry": 0.15, "Vzz_axis": "at 16° to its shortest bond (to Fe)", "isotope": "115In", "quadrupole_coupling_size_MHz": 206, "highest_NQR_line_MHz": 34.3}, "In3": {"Vzz_1e21_V_per_m2": -10.5, "asymmetry": 0.35, "Vzz_axis": "towards a neighbouring Fe", "isotope": "115In", "quadrupole_coupling_size_MHz": 196, "highest_NQR_line_MHz": 32.4}}}, "ground_state": {"method": "r²SCAN", "program": "dft", "energy_above_hull_meV_per_atom": 26, "magnetic_order": "antiferromagnetic", "kind_of_order_is_decided_in_this_method": false}, "notes_on_the_results": {"notes": ["By Löwdin's projections, In1's p orbital along the axis of Vzz holds 0.90 electrons, and the two across it 0.67 each on average; In2's p orbital along the axis of Vzz holds 0.94 electrons, and the two across it 0.73 each on average; In3's p orbital along the axis of Vzz holds 0.91 electrons, and the two across it 0.75 each on average. These counts move charge from anions to cations, so they compare only between sites with like neighbours, and to about 0.03 electron. In our tests such counts followed large changes of a gradient, but not always those of about 10%.", "At Ti1, Ti2 and Fe, a coarser mesh of k-points may change the gradient by up to a quarter, or by 0.04 × 10²¹ V/m² where it is small.", "Where the asymmetry is near 1, Vzz's sign and axis say little.", "The remaining notes are on the crystal's structure and ground state.", "The magnetic order is undecided, since the lowest states are too close to rank with confidence."]}, "run_times": {"this_property": ["r²SCAN single point with electric field gradients, 2 runs (22 atoms, spin-polarised): 2.1 min (220 k-points) and 4.0 min (480 k-points) on 16 vCPUs (AMD EPYC).", "r²SCAN single point (22 atoms, 220 k-points, spin-polarised): 2.8 min on 16 vCPUs (AMD EPYC).", "Together these used 2.4 vCPU-hours."]}}